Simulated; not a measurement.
{"formula": "MgGe4V8O16F8", "space_group": "P1", "property": "relaxed structure and formation energy", "method": {"name": "r²SCAN+U (U = 1 eV on V)", "program": "dft", "known_error": "On oxides and halides with a U in our tests, it missed measured formation enthalpies by 0.03 eV per atom and volumes by 1% on average. Its competing phases and elements may have used any of our builds. Put on one zero, their energies agreed within 0.13 meV per atom in nine of ten, but about one magnetic run in fifty ended in another state."}, "notes": ["A learned potential took the relaxation's first steps, and DFT finished it. No distortion of lower symmetry was looked for, except any that an order of spins or orbitals brings, so the crystal may be unstable against one.", "The hull is built from a list of measured and predicted phases of these elements, in the same method. Most of those were relaxed by a learned potential and then loosely by DFT, which in a few left the potential's cell as it was.", "The energies of the metals with a U, and of O₂, F₂ and Cl₂, each have a shift that is fitted to measured formation enthalpies.", "In our tests on fluorides of Cr and Co, the method favoured the metal's higher valence by about 0.2 eV per metal atom, which bears on the energy above the hull.", "A label such as Ge1 counts that element's sites, in the structure's order.", "Its gap is called direct or indirect in the zone of the magnetic cell, which is twice as large as the crystal's primitive cell and folds its bands.", "In our tests on oxides, the gap in r²SCAN with a U missed measured ones by 0.5 eV on average, and was about as often too wide as too narrow.", "r²SCAN+U can choose the wrong magnetic order, or give one to a crystal that really has none."], "caution": "Some of these results are doubtful; see the notes after them.", "structure": {"cell": {"a": 5.035, "b": 8.959, "c": 9.518, "alpha": 89.77, "beta": 89.91, "gamma": 91.32}, "sites": [["Mg", "1a", 0.0084, 0.006, -0.0015], ["Ge", "1a", 0.0108, 0.3113, 0.1655], ["Ge", "1a", 0.2364, 0.7726, 0.0383], ["Ge", "1a", 0.5078, 0.7971, 0.5402], ["Ge", "1a", 0.7146, 0.2993, 0.6501], ["V", "1a", 0.0223, 0.9603, 0.7076], ["V", "1a", 0.0206, 0.6319, 0.732], ["V", "1a", 0.1999, 0.1368, 0.4653], ["V", "1a", 0.2087, 0.4675, 0.4692], ["V", "1a", 0.5147, 0.1464, 0.9661], ["V", "1a", 0.5224, 0.4558, 0.9656], ["V", "1a", 0.6883, 0.9635, 0.2368], ["V", "1a", 0.7238, 0.6374, 0.2325], ["O", "1a", 0.0552, 0.3041, 0.3468], ["O", "1a", 0.1572, 0.8022, 0.858], ["O", "1a", 0.312, 0.3005, 0.0738], ["O", "1a", 0.3187, 0.6419, 0.5988], ["O", "1a", 0.33, 0.9582, 0.5886], ["O", "1a", 0.3749, 0.9539, 0.0785], ["O", "1a", 0.4032, 0.2995, 0.5641], ["O", "1a", 0.4113, 0.6232, 0.0923], ["O", "1a", 0.5575, 0.7913, 0.3592], ["O", "1a", 0.6651, 0.3019, 0.833], ["O", "1a", 0.8177, 0.7979, 0.6308], ["O", "1a", 0.8298, 0.4657, 0.113], ["O", "1a", 0.8285, 0.1476, 0.1107], ["O", "1a", 0.8976, 0.1409, 0.5998], ["O", "1a", 0.9087, 0.458, 0.6028], ["O", "1a", 0.9146, 0.8042, 0.1147], ["F", "1a", 0.0105, 0.9867, 0.3593], ["F", "1a", 0.0427, 0.6179, 0.3548], ["F", "1a", 0.1868, 0.1093, 0.8418], ["F", "1a", 0.1975, 0.4879, 0.8461], ["F", "1a", 0.4926, 0.1167, 0.3397], ["F", "1a", 0.5255, 0.492, 0.3523], ["F", "1a", 0.7113, 0.6109, 0.8514], ["F", "1a", 0.7331, 0.9916, 0.8557]], "relaxed_in": "r²SCAN+U (U = 1 eV on V)", "before_relaxation": {"source": "a calculated one from the Materials Project", "space_group": "P1", "cell": {"a": 5.106, "b": 9.201, "c": 9.655, "alpha": 90.29, "beta": 90.05, "gamma": 91.13}, "sites": [["Mg", "1a", 0, 0, 0], ["Ge", "1a", 0.0098, 0.309, 0.1648], ["Ge", "1a", 0.2382, 0.7731, 0.0387], ["Ge", "1a", 0.5026, 0.7968, 0.5394], ["Ge", "1a", 0.7188, 0.3001, 0.6515], ["V", "1a", 0.0129, 0.9615, 0.7075], ["V", "1a", 0.0148, 0.6319, 0.731], ["V", "1a", 0.2091, 0.1368, 0.4637], ["V", "1a", 0.2138, 0.4677, 0.4699], ["V", "1a", 0.5099, 0.145, 0.9653], ["V", "1a", 0.5173, 0.457, 0.9655], ["V", "1a", 0.6929, 0.9634, 0.239], ["V", "1a", 0.727, 0.6339, 0.2328], ["O", "1a", 0.0672, 0.3036, 0.3454], ["O", "1a", 0.1469, 0.8023, 0.8594], ["O", "1a", 0.3094, 0.306, 0.0718], ["O", "1a", 0.3149, 0.6439, 0.5976], ["O", "1a", 0.3266, 0.9571, 0.5874], ["O", "1a", 0.3702, 0.9519, 0.0803], ["O", "1a", 0.4085, 0.3015, 0.5638], ["O", "1a", 0.4161, 0.6255, 0.0903], ["O", "1a", 0.5647, 0.788, 0.3597], ["O", "1a", 0.6601, 0.3044, 0.8331], ["O", "1a", 0.8133, 0.7966, 0.6312], ["O", "1a", 0.8235, 0.4616, 0.1152], ["O", "1a", 0.8309, 0.1468, 0.1098], ["O", "1a", 0.9057, 0.1428, 0.6018], ["O", "1a", 0.9125, 0.456, 0.604], ["O", "1a", 0.9156, 0.7969, 0.1172], ["F", "1a", 0.0249, 0.9877, 0.3564], ["F", "1a", 0.044, 0.6132, 0.353], ["F", "1a", 0.1772, 0.1041, 0.8454], ["F", "1a", 0.1946, 0.4931, 0.848], ["F", "1a", 0.5114, 0.1193, 0.3466], ["F", "1a", 0.5304, 0.4937, 0.3533], ["F", "1a", 0.7051, 0.6074, 0.8501], ["F", "1a", 0.7246, 0.9889, 0.8553]]}}, "values": {"formation_energy_eV_per_atom": -2.504, "energy_above_hull_meV_per_atom": 95, "band_gap_eV": 0.57, "gap_is_direct": true, "least_direct_gap_eV": 0.57, "density_g_per_cm3": 4.37, "volume_Å3_per_atom": 11.6, "magnetic_order": "antiferromagnetic", "kind_of_order_is_decided_in_this_method": true, "net_moment_μB_per_formula_unit": 0.0, "dimensions_of_bonding": 3, "is_polar": true, "nearest_neighbours_Å": {"Ge–O": 1.7, "Mg–O": 1.9, "V–F": 1.91, "V–O": 1.91, "Mg–F": 1.95}, "neighbours": {"Mg": "4 O at 1.90 to 2.40 Å and 2 F at 1.95 and 1.96 Å [MgO₄F₂ octahedron, uneven bonds, angles 73 to 113°]", "Ge1, Ge2, Ge3 and Ge4": "4 O at 1.70 to 1.80 Å [GeO₄ tetrahedron, angles 96 to 122°]", "V1 and V4": "4 O at 1.91 to 2.13 Å and 2 F at 1.93 to 2.05 Å", "V2, V3, V6, V7 and V8": "2 F at 1.91 to 2.02 Å and 4 O at 1.96 to 2.18 Å [VF₂O₄ octahedron, angles 77 to 100°]", "V5": "4 O at 2.01 to 2.13 Å and 2 F at 2.05 and 2.08 Å [VO₄F₂ octahedron, angles 83 to 98°]", "O1, O3, O4, O5, O7, O8, O9, O10, O11, O12, O14 and O15": "1 Ge at 1.70 to 1.78 Å and 2 V at 1.91 to 2.10 Å", "O2 and O16": "1 Ge at 1.78 to 1.80 Å, 2 V at 2.05 to 2.18 Å and 1 Mg at 2.16 to 2.40 Å", "O6 and O13": "1 Ge at 1.79 to 1.80 Å, 1 Mg at 1.90 to 2.06 Å and 2 V at 2.10 to 2.18 Å", "F1, F2, F4, F5, F6 and F7": "2 V at 1.91 to 2.02 Å (139 to 144° apart)", "F3 and F8": "1 Mg at 1.95 to 1.96 Å and 2 V at 2.02 to 2.08 Å"}, "shortest_distances_of_other_pairs_Å": {"Mg–Ge": 2.44, "V–V": 2.77, "Mg–V": 2.8, "Ge–V": 3.29}, "lowest_mixture_of_other_formulas": [{"formula": "GeV2O4F2", "space_group": "Pnma", "share_of_atoms": 0.73, "formation_energy_eV_per_atom": -2.561, "structure_is_from": "the Materials Project"}, {"formula": "V2O3", "space_group": "C2/c", "share_of_atoms": 0.135, "formation_energy_eV_per_atom": -2.517, "structure_is_from": "the Materials Project"}, {"formula": "MgF2", "space_group": "P4_2/mnm", "share_of_atoms": 0.081, "formation_energy_eV_per_atom": -3.849, "structure_is_from": "the Materials Project"}, {"formula": "GeO2", "space_group": "P4_2/mnm", "share_of_atoms": 0.041, "formation_energy_eV_per_atom": -1.917, "structure_is_from": "the Materials Project"}, {"formula": "Ge", "share_of_atoms": 0.013}], "energy_above_that_mixture_meV_per_atom": 95}, "notes_on_the_results": {"notes": ["Through its 4 O and 2 F, Mg shares faces with 1 Ge and 1 V, edges with 3 V, and corners with 1 Ge and 3 V. Through its 4 O, Ge1 shares corners with 1 Mg and 8 V. Through its 4 O, Ge2 shares a face with 1 Mg, and corners with 8 V. Through their 4 O, Ge3 and Ge4 each share corners with 8 V. Through its 4 O and 2 F, each V shares a face with 0 to 1 Mg, edges with 0 to 2 Mg and 2 V, and corners with 0 to 1 Mg, 4 Ge and 2 V (V–F–V 139 to 146°).", "The formation energy is relative to hcp Mg, diamond Ge, V's fitted energy, O₂'s fitted energy and F₂'s fitted energy.", "No other structure of this formula was found to lie lower.", "Occupations of the d shells' natural orbitals, out of 1 for each spin, with U = 1 eV on V: V1, majority 0.99, 0.98, 0.24, 0.20, 0.16 and minority 0.20, 0.18, 0.12, 0.08 × 2; V2, majority 0.99, 0.98, 0.23, 0.21, 0.15 and minority 0.20, 0.19, 0.09, 0.07, 0.06; V3, majority 0.98 × 2, 0.24, 0.20, 0.16 and minority 0.20, 0.19, 0.10, 0.07 × 2; V4, majority 0.99, 0.98, 0.23, 0.21, 0.14 and minority 0.20, 0.19, 0.10, 0.07, 0.06. Other sites are left out.", "The electrons with a U may settle in several states, and this is the lowest that a search found in this cell."]}, "run_times": {"relaxation_and_ground_state": ["The learned potential PET-OMat, first guess at the structure, which DFT may not use (37 atoms): 13 s on 4 vCPUs (AMD EPYC).", "r²SCAN+U single point, 59 runs: from 40 s (74 atoms, 8 k-points, spin-polarised, light settings) to 6.9 min (74 atoms, 48 k-points, spin-polarised) on 16 vCPUs, summing to 2.0 h.", "r²SCAN+U search for the lowest filling of the orbitals (37 atoms, 6 k-points, spin-polarised, light settings): 40 min on 4 vCPUs (Intel Xeon).", "r²SCAN+U search for the lowest filling of the orbitals (74 atoms, 6 k-points, spin-polarised, light settings): 3.0 min on 16 vCPUs (Intel Xeon).", "r²SCAN+U relaxation, 6 runs (spin-polarised): from 4.8 min (37 atoms, 90 k-points, 2 steps) to 15 min (37 atoms, 48 k-points, 15 steps) on 16 vCPUs (Intel Xeon), summing to 50 min.", "r²SCAN+U single point with band energies, 2 runs (74 atoms, 48 k-points, spin-polarised): 6.0 min (bands at 21 k-points) and 8.2 min (bands at 68 k-points) on 16 vCPUs (Intel Xeon).", "Together these used 53 vCPU-hours."]}}